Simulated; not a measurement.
{"formula": "Ba6MgGa", "space_group": "I4/mmm", "property": "magnetic moments under pressure", "method": {"name": "r²SCAN, from cells of slightly less and more volume with the shape and atoms relaxed, at 0 K", "program": "dft", "known_error": "In our tests of r²SCAN on three strongly magnetic metals, the net moment's fall with pressure was within 12% of the measured one in two of them, but three times too small in YFe₂, and in 29 crystals whose d ln m/d ln V was 1 or more, another meta-GGA found no magnetic order in half, and typically differed by a factor of two in the rest."}, "caution": "The crystal's structure or ground state is in some doubt; see the notes after the results.", "structure": {"cell": {"a": 5.978, "c": 23.276}, "sites": [["Ba", "4e", 0, 0, 0.2492], ["Ba", "8g", 0, 0.5, 0.0882], ["Mg", "2a", 0, 0, 0], ["Ga", "2b", 0, 0, 0.5]], "relaxed_in": "r²SCAN", "starting_structure": "a calculated one from the Alexandria database"}, "values": {"log_moment_slope_with_log_volume": 0.31, "hydrostatic_bulk_modulus_GPa": 12.2}, "ground_state": {"method": "r²SCAN", "program": "dft", "energy_above_hull_meV_per_atom": 25, "magnetic_order": "antiferromagnetic"}, "notes_on_the_results": {"notes": ["With 2% less and more volume (steps of 0.02 in ln V), and the shape and atoms relaxed, in the same magnetic order, the pressure changes by +0.25 and −0.24 GPa, which is a bulk modulus of 12.2 GPa. Each 1% of volume changes a by 0.33% and c by 0.34%.", "The integral of the spin density's size, which is 0.38 μB per atom, changes by −0.67% when squeezed and by +0.56% when stretched, so d ln m/d ln V is 0.31.", "The remaining notes are on the crystal's structure and ground state.", "DFT often gives a metal weak moments that the real one lacks, so this one's may not be real."]}, "run_times": {"this_property": ["r²SCAN relaxation in a fixed cell, 5 runs (16 atoms, 144 k-points, spin-polarised): from 37 s (1 step) to 75 s (3 steps) on 16 vCPUs (AMD EPYC), summing to 4.5 min."]}}